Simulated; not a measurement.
{"formula": "ThNI", "space_group": "P4/nmm", "property": "point defect", "of": {"defect": "N vacancy"}, "method": {"name": "DD-RSH-CAM supercell at one k-point, with the atoms held where r²SCAN+rVV10 left them after a search in PBEsol, and corrected for its size", "program": "VASP 6.6.1, with our DFT code for the band gap and the permittivities, and pydefect 0.10.1 for the correction", "known_error": "Seven anion vacancies' levels were 0.2 eV from measured ones on average."}, "notes": ["The remaining notes are on the crystal's structure and ground state.", "The gap in r²SCAN+rVV10 is typically 20 to 30% too narrow, by our tests.", "With spin–orbit coupling a gap in r²SCAN+rVV10 is usually too narrow, so it needn't be nearer the real one than the gap without."], "caution": "Some of these results are doubtful; see the notes after them.", "structure": {"origin_choice": 2, "cell": {"a": 4.108, "c": 9.267}, "sites": [["Th", "2c", 0.25, 0.25, 0.1227], ["N", "2a", 0.75, 0.25, 0], ["I", "2c", 0.25, 0.25, 0.6643]], "relaxed_in": "r²SCAN+rVV10", "starting_structure": "a calculated one from the Materials Project"}, "values": {"host_band_gap_eV": 4.3, "stable_charges": [3, 2, 1, 0], "further_charges_may_be_stable": true, "transition_levels": [{"charges": "+3/+2", "above_valence_band_eV": 1.38, "below_conduction_band_eV": 2.92}, {"charges": "+2/+1", "above_valence_band_eV": 2.25, "below_conduction_band_eV": 2.05}, {"charges": "+1/0", "above_valence_band_eV": null, "below_conduction_band_eV": null}]}, "ground_state": {"method": "r²SCAN+rVV10", "program": "our DFT code", "energy_above_hull_meV_per_atom": 0, "magnetic_order": "none"}, "notes_on_the_results": {"notes": ["Charges from +3 to +1 were calculated, in a supercell of 48 atoms whose images lie 11.6 Å apart. There, at one k-point, VASP relaxed five defect structures with PBEsol, and then, with r²SCAN+rVV10, the best at each charge that the defect held. A relaxation stops, often at its first step in the second functional, once it is predicted to gain under 4 meV more in the first or 8 meV in the second, and that gain is counted. One that runs out of steps may have up to 50 meV left. The size correction (after Kumagai and Oba) uses a static permittivity of 7 to 22 by axis.", "VASP then ran DD-RSH-CAM on three of the defect's structures and on the perfect cell, with the atoms held. Those are the states that were stable in r²SCAN or might become so, and the hybrid hasn't tested any other charge. The valence-band top is the perfect cell's highest level, moved by r²SCAN's step from its k-point to the true top, and the gap of 4.3 eV is DD-RSH-CAM's by our DFT code. These values leave out spin–orbit coupling, which narrows the ground state's gap by 0.24 eV. DD-RSH-CAM's share of exact exchange falls from 100% at short range to 18% at long range, which is the inverse of the crystal's electronic permittivity, and is half way between at 0.4 Å. Where a band edge is made of f levels, DD-RSH-CAM's gap can be far too wide. In our tests of CeO₂ and ThO₂, whose f shells are empty, it is 5.0 and 7.3 eV, where HSE06 gives 3.6 and 6.1.", "As the Fermi level rises through the gap, the defect's charge goes from +3 to +2, then +1, then 0. (+3/+2) lies 1.38 eV above the valence-band top and 2.92 eV below the conduction-band bottom. (+2/+1) lies 2.25 eV above the valence-band top and 2.05 eV below the conduction-band bottom. (+1/0) isn't settled: at a charge of 0, its electron might trap itself in so polar a crystal, and no distortion that would trap it was calculated. It isn't known whether the defect can turn negative.", "Counting from the valence-band top, the study from r²SCAN+rVV10's energies, in HSE06's gap of 3.7 eV, has (+3/+2) at 1.07 eV; (+2/+1) at 2.01 eV; (+1/0) not settled. That puts (+3/+2) 2.64 eV and (+2/+1) 1.71 eV below HSE06's conduction-band bottom.", "At a charge of +3, its 4 nearest Th (at first 2.35 Å away) move about 0.25 Å outwards. At a charge of +2, with one unpaired electron and 83% of the atoms' spin on four Th, its 4 nearest Th (at first 2.35 Å away) move about 0.15 Å outwards. At a charge of +1, its 4 nearest Th (at first 2.35 Å away) move about 0.1 Å outwards.", "Much of the conduction-band bottom lies on Th, whose 5f levels r²SCAN+rVV10 misplaces, so the defect's levels are less sure than usual."]}, "run_times": {"this_property": ["Our DFT code, r²SCAN DFPT permittivity and Born charges with their ground state (6 atoms, 64 k-points, 64-point k-mesh for the field's response in a reduced basis): 66 s on 4 vCPUs (Intel Xeon).", "Our DFT code, RPA@r²SCAN dielectric matrix at one q-point with its ground state (6 atoms, 4 k-points, 652 empty bands, 150 eV screening cutoff): 8 s on 16 vCPUs (Intel Xeon).", "Our DFT code, DD-RSH-CAM single point (6 atoms, 36 k-points): 21 s on 16 vCPUs (Intel Xeon).", "Our DFT code, DD-RSH-CAM's screened stand-in single point with band energies (6 atoms, 36 k-points, bands at 2 k-points): 27 s on 16 vCPUs (Intel Xeon).", "Our DFT code, r²SCAN single point, 2 runs (6 atoms): 3 s (64 k-points) and 8 s (256 k-points) on 4 vCPUs (Intel Xeon).", "Our DFT code, r²SCAN single point with band energies, 3 runs (6 atoms): from 4 s (64 k-points, bands at 10 k-points) to 9 s (64 k-points, bands at 55 k-points) on 4 vCPUs (Intel Xeon), summing to 18 s.", "Our DFT code, HSE06 single point with band energies (6 atoms, 36 k-points, bands at 2 k-points): 18 s on 16 vCPUs (Intel Xeon).", "Our DFT code, r²SCAN DFPT Γ-point phonons, permittivity and Born charges with their ground state (6 atoms, 64 k-points, 64-point k-mesh for the field's response in a reduced basis): 2.0 min on 4 vCPUs (Intel Xeon).", "pydefect, finite-size charge corrections, 11 runs: 2 to 3 s each on 4 vCPUs (AMD EPYC), summing to 29 s.", "Its runs, timed or not, include those on the perfect crystal, and the semilocal search for the defect's structures."]}}